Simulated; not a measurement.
{"step": "RuH(PF3)3* → Ru(PF3)3* + H*", "face": "CsCl-type RuSi(110)", "about": "Part of a network of reactions for the thermal atomic layer deposition of RuSi on itself. The slab was cut from the crystal at rev-vdW-DF2's lattice (a = 2.931 Å), and is 6.3 Å thick, with its lowest 50% of atoms held and Ru and Si outermost. In rev-vdW-DF2 it had the lowest surface energy of 8 endings of 5 low-index faces that aren't polar, each in its smallest cell, at chemical potentials midway between those of the film's equilibria with its two neighbouring solids. In rev-vdW-DF2's tests of this slab with Cl, CO and an adatom, a finer k-mesh than the energies' moved an energy of adsorption by up to 0.03 eV (1.5%), a wider cell (where the site was the same) by 0.02 eV (1.1%), and more held layers by 0.04 eV (2.2%), where the percentages are of those energies' mean size. The film is taken to be this form of the crystal, though it may grow in another, or be amorphous.", "method": "Plane-wave PAW DFT in our DFT code. rev-vdW-DF2 made the structures and vibrations, from starts that learned potentials proposed, and r²SCAN+rVV10, optB88-vdW and RPBE are single points on those structures. optB88-vdW is close kin to rev-vdW-DF2, so their agreement shows little, and RPBE has no dispersion, so it binds large fragments too weakly. A star marks what is adsorbed. Each fragment is alone in its cell on a clean face, where a film that grows is crowded and rough. Energies are electronic, with no zero-point energy unless they say so. The slab is Ru56Si56, with its lowest 56 atoms held, in a cell of 1.70 nm² by 25 Å, with a dipole correction. Its k-mesh is 2×2 shifted for structures and 3×3 for energies, which are extrapolated from a Gaussian smearing of 0.2 eV. Each energy had a search for lower electronic states. rev-vdW-DF2's also tested for a magnet, and the other methods have spin only where it found one. Wavenumbers are with the slab held still, so by the reduced mass the stretch of a bond to one of its atoms is too low, by up to about half where that atom is much the lighter. Reactants and products are each at their lowest found, and apart, from runs that aren't among those timed here. Atoms count as bonded within 1.22 times the sum of their covalent radii plus 0.1 Å, and hollows of different stacking aren't told apart.", "search": "The learned potential PET-MAD began 18 scans and 40 guesses with the bonds half made, and refined the lowest, which it also tried at 24 other places. Another learned potential climbed from 32 copies of the lowest tops. DFT tried 3 of the lowest paths, and a lower one may exist. Moves between sites and conformers are taken to be faster than the step. One calculator jumped between all these structures, which is the likely cause of any warning on its trajectory's energy.", "known_errors": ["Against 15 barriers of small molecules on Ru, Rh, Ir and NiAl, derived from measurements (three are those of functionals that match molecular beams, one of them RPBE), the mean absolute error was 0.41 eV (46% of the mean size) in rev-vdW-DF2, 0.50 (55%) in r²SCAN+rVV10, 0.35 (39%) in optB88-vdW and 0.16 (18%) in RPBE. On average rev-vdW-DF2 put the 7 from the gas 0.56 eV (77%) too low, the 5 splittings on the surface 0.29 eV (31%) too low and the 3 recombinations 0.28 eV (22%) too high. In rev-vdW-DF2, 29 differences between them of over 0.2 eV (0.87 on average) were 58% off, and 86% had the right sign. So rev-vdW-DF2 missed our pass mark (0.2 eV and 25%, with differences under 50% off and 85% right in sign). RPBE met it. Trends between faces are barely tested. No measured case had a halogen, a precursor or a large ligand, or was on Mo or a silicide.", "In all 26 whole reactions that were checked against tabulated enthalpies (of metal halides, carbonyls and RuO₄), all four methods put the way from the gaseous precursor to the film too far uphill, by a mean 1.6 to 1.9 eV a molecule (47% to 57% of the mean size). Their spread doesn't show this error, and how it's shared among the steps is unknown.", "A random 162 steps were searched again on PET-MAD alone, about three times as hard and from another seed. In rev-vdW-DF2 its top was over 0.1 eV lower (about 14% of a typical barrier) in 24, and that much higher in 11. Only 10 of the lower ones were converged saddles that lead to the products, and those were at most 0.5 eV lower.", "As a test of the program alone, VASP made r²SCAN+rVV10 single points on the same structures for 1099 steps of smaller fragments without spin. Its barriers differed from our DFT code's by a mean 0.004 eV (0.6% of their mean size), and by at most 0.03."], "outcome": "The top is a saddle that was converged on DFT's forces, with a negative curvature along its mode. DFT relaxations from its two sides gave the structures before and after it. Those could stop at 0.05 eV/Å, so either may be a shelf and no true minimum.", "top_above_the_reactants_eV": {"r²SCAN+rVV10": 1.09, "optB88-vdW": 1.08, "RPBE": 1.0}, "reaction_energy_eV": {"rev-vdW-DF2": 0.12, "r²SCAN+rVV10": 0.11, "optB88-vdW": 0.12, "RPBE": 0.11, "range": "0.01 eV, 9% of their mean size (0.01 eV without RPBE)", "signs": "agree"}, "rates": {"about": "By transition-state theory, at kT/h over the highest in free energy of the top and the two sides, with no tunnelling, diffusion or count of equivalent paths. Where two fragments meet, a constant is per site, and is to be multiplied by both coverages. The adsorbate's atoms vibrate harmonically on a rigid slab, with imaginary modes and those under 50 cm⁻¹ raised to that, which understates the entropy of what is loosely bound.", "°C": [200, 300, 400], "forward": {"rev-vdW-DF2_zero_point_change_to_the_top_eV": -0.12, "rev-vdW-DF2_prefactor_over_the_top_at_300_°C_per_s": "3.0e+13", "log10_rate_constant_per_s": {"rev-vdW-DF2": [3.3, 5.2, 6.5], "r²SCAN+rVV10": [3.0, 4.9, 6.3], "optB88-vdW": [3.1, 5.0, 6.4], "RPBE": [4.0, 5.7, 7.0], "range": [1.0, 0.8, 0.7], "range_without_RPBE": [0.3, 0.3, 0.2]}}, "backward": {"rev-vdW-DF2_zero_point_change_to_the_top_eV": -0.08, "rev-vdW-DF2_prefactor_over_the_top_at_300_°C_per_s": "8.8e+12", "log10_rate_constant_per_s": {"rev-vdW-DF2": [3.8, 5.5, 6.6], "r²SCAN+rVV10": [3.3, 5.1, 6.3], "optB88-vdW": [3.6, 5.2, 6.4], "RPBE": [4.2, 5.8, 6.9], "range": [0.9, 0.7, 0.6], "range_without_RPBE": [0.5, 0.4, 0.3]}}}, "in_rev-vdW-DF2": {"apart": {"RuH(PF3)3*": "Ru to 2 Ru and 2 Si; H to 1 Ru", "Ru(PF3)3*": "Ru to 2 Ru and 2 Si", "H*": "H to 1 Ru"}, "along_the_path": {"before": {"parting_Ru1–H14_Å": 1.84, "bonded": "Ru to 2 Ru and 2 Si; H to 1 Ru"}, "top": {"eV_against_the_top_on_the_structures_mesh": 0.0, "parting_Ru1–H14_Å": 4.34, "bonded": "Ru to 2 Ru and 2 Si; H to 2 Si"}, "after": {"eV_against_the_top_on_the_structures_mesh": -0.88, "parting_Ru1–H14_Å": 6.26, "bonded": "Ru to 2 Ru and 2 Si; H to 1 Ru"}}, "at_the_top": {"bonds_to_the_slab_Å": {"Ru1–Si(s)": [2.47, 2.47], "Ru1–Ru(s)": [2.99, 3.02], "H14–Si(s)": [1.85, 1.85]}, "own_bonds_Å": {"Ru1–P3": 2.22, "F2–P3": 1.58, "P3–F4": 1.58, "P3–F5": 1.59, "Ru1–P7": 2.2, "F6–P7": 1.58, "P7–F8": 1.59, "P7–F9": 1.58, "Ru1–P11": 2.22, "F10–P11": 1.59, "P11–F12": 1.58, "P11–F13": 1.58}, "bader_charge_e": -0.77, "bader_charges_e": {"Ru1": -0.24, "F2": -0.8, "P3": 2.35, "F4": -0.79, "F5": -0.81, "F6": -0.81, "P7": 2.34, "F8": -0.79, "F9": -0.81, "F10": -0.81, "P11": 2.35, "F12": -0.8, "F13": -0.79}, "work_function_eV": {"clean": 5.13, "with_it": 5.43}, "d_band_centre_of_the_bonded_atoms_when_clean_eV": -1.32, "largest_move_of_a_slab_atom_Å": 0.1, "wavenumbers_cm-1": "926i 19 30 32 38 38 56 65 71 75 82 84 129 175 180 193 194 202 205 209 285 289 306 335 342 352 359 369 375 483 487 502 768 776 787 792 798 812 815 817 860 978", "structure_Å": "Ru1 0.00 0.00 2.00; F2 -2.49 -1.72 3.32; P3 -1.86 -0.27 3.17; F4 -1.86 0.10 4.70; F5 -3.21 0.48 2.79; F6 2.67 -1.69 3.06; P7 1.09 -1.54 3.12; F8 0.99 -1.42 4.70; F9 0.72 -3.08 3.05; F10 0.58 3.19 2.82; P11 0.87 1.67 3.18; F12 2.44 1.80 3.31; F13 0.54 1.76 4.72; H14 -2.43 3.44 0.97; Si(s) 1.21 0.90 0.03; Si(s) -1.24 -0.85 0.03; Ru(s) -1.22 1.73 -0.15; Ru(s) 1.20 -1.69 -0.16; Si(s) -1.17 4.29 -0.09; Si(s) -3.65 2.54 -0.09"}}, "notes": ["Whatever has over nine atoms other than H is in a wider cell than the rest. Each energy is taken against its own cell's clean slab."], "run_times": ["a search for a fragment's poses with the learned potential PET-MAD (126 atoms): 1,640 s on 16 vCPUs (Intel Xeon).", "a search for a step's saddles with the learned potential PET-MAD (126 atoms): 735 s on 16 vCPUs (AMD EPYC).", "rev-vdW-DF2 search for a saddle and its ends in our DFT code, with the learned potential PET-MAD choosing the steps, 2 runs (126 atoms): 342 to 3,232 s each on 16 vCPUs (AMD EPYC).", "rev-vdW-DF2 relaxation of a slab in our DFT code (112 atoms): 51 s on 16 vCPUs (AMD EPYC).", "rev-vdW-DF2 single point on a slab in our DFT code, with a search for lower electronic states, 3 runs (112 to 126 atoms): 32 to 1,242 s each on 16 vCPUs (AMD EPYC, Intel Xeon).", "r²SCAN+rVV10 single point on a slab in our DFT code, with a search for lower electronic states, 2 runs (112 to 126 atoms): 232 s each on 16 vCPUs (AMD EPYC).", "optB88-vdW single point on a slab in our DFT code, with a search for lower electronic states, 2 runs (112 to 126 atoms): 64 to 75 s each on 16 vCPUs (AMD EPYC).", "RPBE single point on a slab in our DFT code, with a search for lower electronic states, 2 runs (112 to 126 atoms): 51 to 102 s each on 16 vCPUs (AMD EPYC, Intel Xeon).", "searches for saddles and their ends with a learned potential, and not DFT (126 atoms): 53 s on one shared H100.", "rev-vdW-DF2 force constants of an adsorbate by finite differences in our DFT code, 3 runs (126 atoms): 828 to 1,467 s each on 16 vCPUs (AMD EPYC, Intel Xeon)."]}